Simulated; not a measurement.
{"formula": "NaLiLa2S4", "space_group": "Imma", "property": "effective masses", "method": {"name": "r²SCAN without spin–orbit coupling or phonons, as the bare bands' conductivity masses, averaged over each edge's carriers at 300 K", "program": "The DFT code and BoltzTraP2 26.3.1", "known_error": "In our tests against HSE06 with spin–orbit coupling, r²SCAN's mean masses were 8% off for the electrons of 12 semiconductors and 13% off for the holes of nine, which were mostly too light."}, "notes": ["A carrier's mass is the harmonic mean over directions.", "The distance to the next band is the least at one k-point, among the states within 0.1 eV of the edge.", "The remaining notes are on the crystal's structure and ground state.", "The gap in r²SCAN is typically 20 to 30% too narrow, by our tests."], "structure": {"cell": {"a": 8.23, "b": 8.284, "c": 11.689}, "sites": [["Na", "4c", 0.25, 0.25, 0.25], ["Li", "4a", 0, 0, 0], ["La", "4b", 0, 0, 0.5], ["La", "4d", 0.25, 0.25, 0.75], ["S", "8h", 0, 0.0068, 0.7479], ["S", "8i", 0.2474, 0.25, 0.5031]], "relaxed_in": "r²SCAN", "starting_structure": "a calculated one from the Alexandria database"}, "values": {"electron_mass_mₑ": 0.64, "electron_masses_by_direction_mₑ": {"along b": 0.63, "along a": 0.64, "along c": 0.66}, "electron_density_of_states_mass_mₑ": 0.92, "effective_density_of_conduction_states_at_300_K_per_cm3": 2.2e+19, "conduction_bottom_at": "Γ", "distance_to_the_next_conduction_band_eV": 0.0, "hole_mass_mₑ": 2.4, "hole_masses_by_direction_mₑ": {"along a": 1.9, "along c": 2.4, "along b": 2.9}, "hole_density_of_states_mass_mₑ": 6.7, "effective_density_of_valence_states_at_300_K_per_cm3": 4.3e+20, "valence_top_at": "Γ", "distance_to_the_next_valence_band_eV": 0.0}, "ground_state": {"method": "r²SCAN", "program": "dft", "energy_above_hull_meV_per_atom": 50, "magnetic_order": "none"}, "run_times": {"this_property": ["r²SCAN single point with band energies (16 atoms, 3×3×3 k-mesh, bands at 27 k-points): 21 s on 4 vCPUs (Intel Xeon).", "r²SCAN single point with band energies, 5 runs (16 atoms, 3×3×3 k-mesh): from 7 s (bands at 201 k-points) to 29 s (bands at 320 k-points) on 16 vCPUs, summing to 90 s.", "BoltzTraP2, band interpolation and Boltzmann transport (16 atoms, 12 bands, 634 irreducible k-points): 12 s on 4 vCPUs (AMD EPYC).", "Together these used 26 vCPU-minutes."]}}